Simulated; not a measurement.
{"formula": "SrMn4O8", "space_group": "C2/m", "property": "lattice thermal conductivity", "of": {"temperature_K": 300}, "method": {"name": "the phonons' Boltzmann equation with three-phonon, four-phonon and isotope scattering but none by spins, and wave-like tunnelling between branches, on forces from r²SCAN+U", "program": "The DFT code, phono3py 4.13 and FourPhonon 1.3, with our own scripts for the force constants", "known_error": "In our test of r²SCAN near 300 K on 44 crystals that are bonded in three dimensions, it lay typically 13% above single crystals' measured values and 50% above polycrystals', and one in ten was off by a factor of 2. None of those was a metal or a magnet, or held hydrogen."}, "notes": ["The conductivity is a mean over directions, for the perfect lattice as it is at 0 K, whether or not that survives to this temperature.", "The force constants were fitted to the forces in 108 randomly displaced supercells, with Born charges found by perturbation theory with PBEsol+U, on the crystal as relaxed in that, with a U of 3.9 eV on Mn.", "The forces are those of the ferromagnetic state that was calculated, at 0 K. Heat that the spins carry is left out, and so is their scattering of phonons. That scattering would lower the lattice's part, above all where the spins are disordered. In our test at 300 K, MnF₂, MnO and MnTe, and NiO and Fe₂O₃ with a U, came out at 0.7 to 1.4 times their measured conductivities, but Cr₂O₃ at 3.4 times.", "The strongest bonds set the cubic forces' share, which says little of a loosely held atom.", "The carriers' medians are weighted by the heat that each mode carries, and that of the free path needn't be the product of the other two. These medians follow whichever modes still carry the heat, so more scattering can raise them.", "The carriers' speed along a direction is only its part that way, and the figures that name no direction are of the mean.", "Branches are counted from the lowest at each wavevector.", "The phonons' mesh has 630 wavevectors, and a listed mode's share of the heat is that of all its equivalent wavevectors together. The modes nearest Γ also stand for the longer waves that the mesh misses, so their shares, and those of the lowest frequencies, depend on the mesh.", "Tunnelling between branches is in the conductivity, and is left out of the shares of the heat and of the medians.", "The crystal is taken as perfectly ordered, and any mixing of its elements on one kind of site, as in a solid solution, would usually lower the conductivity, and greatly if their masses differ widely.", "An element's sites are numbered in the order in which the structure lists them.", "The heat capacity and the diffusivity too are the vibrations' alone.", "Wavevectors q are in the reciprocal axes of the conventional cell.", "The remaining notes are on the crystal's structure and ground state.", "In our tests on oxides, the gap in r²SCAN with a U missed measured ones by 0.5 eV on average, and was about as often too wide as too narrow.", "r²SCAN+U can choose the wrong magnetic order, or give one to a crystal that really has none."], "caution": "The crystal's structure or ground state is in some doubt; see the notes after the results.", "values": {"conductivity_W_per_m_K": 11, "conductivity_by_axis_W_per_m_K": {"a": 9.4, "b": 19, "c": 6.6}, "principal_conductivities_W_per_m_K": [4.6, 9.4, 19], "isotopically_pure_conductivity_W_per_m_K": 11, "conductivity_in_100_nm_grains_W_per_m_K": 8.0, "conductivity_by_axis_within_one_100_nm_grain_W_per_m_K": {"a": 6.6, "b": 15, "c": 4.4}, "frequency_below_which_heat_is_carried_in_100_nm_grains_cm-1": {"50%": 152, "90%": 356}, "percent_of_heat_by_the_lowest_three_branches_in_100_nm_grains": 32, "lattice_thermal_diffusivity_mm2_per_s": 5.0, "isochoric_heat_capacity_MJ_per_m3_K": 2.19, "heat_carriers": {"median_free_path_nm": 19, "median_speed_km_per_s": 3.9, "median_lifetime_ps": 4.6, "percent_of_heat_capacity_that_carries_half_the_heat": 3.1}, "heat_carriers_along_the_best_direction": {"median_speed_km_per_s": 4.2, "median_lifetime_ps": 3.7, "percent_of_heat_capacity_that_carries_half_the_heat": 2.3}, "heat_carriers_along_the_worst_direction": {"median_speed_km_per_s": 2.6, "median_lifetime_ps": 16, "percent_of_heat_capacity_that_carries_half_the_heat": 0.28}, "frequency_below_which_heat_is_carried_cm-1": {"50%": 121, "90%": 324}, "percent_of_heat_by_frequency_cm-1": {"0 to 50": 22, "50 to 100": 21, "100 to 150": 17, "150 to 200": 10, "200 to 250": 9, "250 to 300": 7, "300 to 350": 6, "350 to 400": 3, "over 400": 5}, "percent_of_heat_by_branch": {"1": 14, "2": 17, "3": 14, "4": 6, "5": 9, "6": 2, "7 to 39": 38}, "modes_that_carry_the_most_heat": [{"branch": 2, "at": "q = (0, 1/9, 0)", "equivalent_wavevectors": 2, "frequency_cm-1": 28, "speed_km_per_s": 4.3, "lifetime_ps": 140, "percent_of_heat": 3.0}, {"branch": 2, "at": "q = (1/5, 0, −1/7)", "equivalent_wavevectors": 2, "frequency_cm-1": 27, "speed_km_per_s": 4.0, "lifetime_ps": 110, "percent_of_heat": 2.2}, {"branch": 3, "at": "q = (0, 1/9, 0)", "equivalent_wavevectors": 2, "frequency_cm-1": 52, "speed_km_per_s": 6.8, "lifetime_ps": 29, "percent_of_heat": 1.6}, {"branch": 2, "at": "q = (0, 1/9, 1/7)", "equivalent_wavevectors": 4, "frequency_cm-1": 42, "speed_km_per_s": 4.0, "lifetime_ps": 39, "percent_of_heat": 1.4}, {"branch": 3, "at": "q = (0, 1/9, 1/7)", "equivalent_wavevectors": 4, "frequency_cm-1": 57, "speed_km_per_s": 6.1, "lifetime_ps": 16, "percent_of_heat": 1.3}, {"branch": 3, "at": "q = (0, 0, 1/7)", "equivalent_wavevectors": 2, "frequency_cm-1": 43, "speed_km_per_s": 5.2, "lifetime_ps": 35, "percent_of_heat": 1.2}, {"branch": 3, "at": "q = (1/5, 0, −1/7)", "equivalent_wavevectors": 2, "frequency_cm-1": 44, "speed_km_per_s": 6.1, "lifetime_ps": 25, "percent_of_heat": 1.1}, {"branch": 1, "at": "q = (0, 1/9, 1/7)", "equivalent_wavevectors": 4, "frequency_cm-1": 33, "speed_km_per_s": 3.8, "lifetime_ps": 35, "percent_of_heat": 1.1}], "heat_capacity_weighted_anharmonic_linewidth_percent_of_frequency": 1.2, "cubic_forces_at_classical_thermal_displacements_percent_of_harmonic": 14, "four_phonon_percent_of_heat_carrying_phonons_scattering": 7, "tunnelling_percent_of_conductivity": 3}, "structure": {"cell": {"a": 10.613, "b": 5.684, "c": 7.637, "beta": 128.12}, "sites": [["Sr", "2a", 0, 0, 0], ["Mn", "4h", 0, 0.2515, 0.5], ["Mn", "4i", 0.2589, 0, 0.5158], ["O", "4i", 0.0269, 0, 0.3559], ["O", "4i", 0.4806, 0, 0.6529], ["O", "8j", 0.2309, 0.2414, 0.3192]], "relaxed_in": "r²SCAN+U (U = 1.7 eV on Mn)", "starting_structure": "a calculated one from the Alexandria database"}, "ground_state": {"method": "r²SCAN+U", "program": "dft", "energy_above_hull_meV_per_atom": 28, "magnetic_order": "ferromagnetic", "kind_of_order_is_decided_in_this_method": false}, "notes_on_the_results": {"notes": ["The direction of the lowest principal value lies 2° from the normal to a and b.", "The conductivity would be 8% higher without four-phonon scattering, and 1% lower in the relaxation-time approximation.", "Our own correction for the longest sound waves, which phono3py's mesh samples poorly, gives 9% of the conductivity.", "The grains' walls are taken to scatter every phonon. The conductivity in grains includes 0.38 W/(m K) of tunnelling, which was calculated again with the walls' scattering added to the modes' widths. The values by axis within one grain include tunnelling.", "Tunnelling isn't calculated again for the mean values without four-phonon scattering and with one isotope of each element, but is held at 0.37 W/(m K).", "By the fitted force constants, the lowest optical mode at Γ is 87 cm⁻¹, moving the atoms mostly along b, with 79% of its kinetic energy on Sr and 15% on Mn; and the lowest mode of the waves that double the cell, at q = (0, 0, 1/2), is 43 cm⁻¹, moving the atoms mostly along b, with 65% of its kinetic energy on Mn (34% on Mn1 and 31% on Mn2) and 35% on O (16% on O3 and 10% on O2). A mode can be low because its atoms are heavy, so these shares needn't show which atom is held most loosely.", "A separate calculation of its harmonic spectrum, by frozen waves, found no imaginary mode at its own wavevectors.", "The remaining notes are on the crystal's structure and ground state.", "The magnetic order is undecided, since the lowest states are too close to rank with confidence.", "The gap depends on the order: in r²SCAN+U and on the same k-points, another state, with opposed spins and no net moment, has a gap that is 0.09 eV wider."]}, "run_times": {"this_property": ["Drawing of randomly displaced supercells: 2 s on 4 vCPUs (AMD EPYC).", "r²SCAN+U single point, 112 runs (spin-polarised): from 14 s (39 atoms, 9 k-points) to 58 s (65 atoms, 12 k-points) on 16 vCPUs (AMD EPYC), summing to 55 min.", "PBEsol+U single point, 4 runs (13 atoms, spin-polarised): from 8 s (36 k-points, light settings) to 13 s (48 k-points) on 4 vCPUs (AMD EPYC), summing to 43 s.", "PBEsol+U single point (13 atoms, 245 k-points, spin-polarised): 11 s on 16 vCPUs (AMD EPYC).", "PBEsol+U search for the lowest filling of the orbitals, 2 runs (13 atoms, 16 k-points, spin-polarised, light settings): 5 to 7 s each on 4 vCPUs (AMD EPYC).", "PBEsol+U relaxation (13 atoms, 100 k-points, spin-polarised, 6 steps): 14 s on 16 vCPUs (AMD EPYC).", "PBEsol+U single point with band energies, 3 runs (13 atoms, 245 k-points, spin-polarised): from 15 s (bands at 34 k-points) to 28 s (bands at 221 k-points) on 16 vCPUs (AMD EPYC), summing to 63 s.", "PBEsol+U DFPT permittivity and Born charges with their ground state (13 atoms, 135 k-points, further k-points of its own for the field's response, spin-polarised): 45 s on 16 vCPUs (AMD EPYC).", "phono3py and FourPhonon, phonon Boltzmann transport with three-phonon scattering and randomly sampled four-phonon processes, after a fit of force constants to given forces (13 atoms, 630 three-phonon q-points): 8.5 min on 16 vCPUs (AMD EPYC).", "Together these used 18 vCPU-hours."]}}